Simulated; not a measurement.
{"material": "amorphous Sb₃₆Te₃₄Se₃₀", "nominal_atomic_percent": {"Sb": 36.0, "Se": 30.0, "Te": 34.0}, "how_its_cells_were_made": "A learned potential (a NEP) cooled 6 melts of about 100 atoms (starting temperature 1200 K) at 0.7 to 2.1 K/ps, under 0.3 GPa, and another, PET-MAD, annealed them. VASP, in r²SCAN+rVV10 without spin, then relaxed each glass's atoms and volume at 0 K. The melts were cooled under a load, which was chosen to bring six trial glasses near their measured densities. So fast a quench leaves more disorder than a real glass has, and the composition may really crystallise or unmix.", "cell": "Number 2 of 6. One cell's values scatter about the glass's.", "atoms_in_the_cell": {"Sb": 36, "Se": 30, "Te": 34}, "structure": {"method": "A learned potential's quench, last relaxed in r²SCAN+rVV10 by our DFT code.", "cubic_cell_side_angstrom": 14.845, "positions_angstrom": {"Sb": [[7.06, 10.57, 1.44], [6.55, 10.74, 7.21], [14.15, 13.69, 3.16], [11.18, 0.41, 6.51], [14.34, 0.71, 12.22], [4.34, 3.88, 10.28], [3.61, 11.03, 12.94], [5.42, 14.67, 12.35], [10.2, 6.37, 10.3], [12.18, 9.25, 12.1], [14.27, 11.56, 7.51], [8.1, 12.81, 13.11], [14.81, 0.64, 7.72], [5.87, 0.34, 1.7], [12.99, 7.07, 7.48], [3.97, 4.31, 6.73], [6.51, 6.66, 7.98], [9.88, 0.51, 2.81], [5.48, 8.45, 4.3], [7.54, 9.23, 11.78], [4.26, 4.03, 1.45], [12.58, 3.76, 9.34], [1.17, 7.23, 4.42], [4.16, 14.66, 8.45], [11.72, 2.19, 14.84], [8.37, 14.66, 9.39], [14.84, 11.62, 14.36], [7.04, 14.77, 5.54], [11.74, 13.03, 13.07], [9.59, 7.03, 5.28], [11.64, 6.37, 2.41], [14.6, 4.29, 2.28], [8.16, 4.4, 1.93], [1.78, 0.95, 0.99], [2.88, 11.65, 1.73], [4.08, 7.46, 10.79]], "Se": [[6.53, 4.75, 11.4], [11.24, 4.14, 11.52], [12.18, 1.96, 2.53], [9.84, 13.53, 0.03], [8.54, 10.25, 14.08], [12.08, 9.25, 8.55], [14.48, 5.16, 4.75], [3.81, 2.06, 14.6], [7.31, 5.8, 5.65], [2.09, 9.55, 14.42], [1.57, 2.58, 3.02], [5.21, 8.51, 12.91], [10.25, 1.63, 8.61], [5.84, 8.36, 1.59], [9.14, 1.8, 4.94], [14.79, 2.31, 10.09], [5.31, 12.03, 0.1], [2.16, 13.15, 13.86], [10.85, 5.47, 7.58], [13.29, 2.08, 6.23], [10.63, 4.86, 4.25], [7.48, 10.14, 4.84], [4.73, 8.77, 7.13], [13.52, 13.97, 14.84], [7.35, 13.57, 3.14], [13.87, 6.07, 9.79], [11.81, 0.51, 11.79], [0.18, 11.34, 2.33], [1.39, 7.6, 7.06], [6.31, 5.0, 0.15]], "Te": [[3.21, 10.18, 4.22], [8.53, 8.5, 8.59], [10.54, 4.85, 0.15], [9.15, 7.7, 2.36], [3.6, 5.65, 4.3], [8.43, 1.82, 0.67], [2.92, 10.78, 8.51], [14.19, 7.97, 0.58], [2.93, 5.35, 12.23], [3.35, 1.33, 11.09], [1.52, 6.18, 1.09], [12.07, 10.15, 14.8], [3.25, 14.27, 3.02], [8.87, 7.01, 12.79], [1.62, 13.07, 9.5], [4.67, 12.82, 6.18], [7.91, 1.08, 12.08], [0.77, 13.27, 5.62], [11.6, 12.75, 3.84], [5.71, 2.57, 3.49], [9.73, 11.94, 10.96], [5.78, 12.78, 10.25], [2.73, 1.72, 6.54], [14.0, 7.15, 12.75], [1.65, 5.27, 8.06], [6.43, 1.64, 8.19], [11.87, 10.72, 5.98], [13.98, 11.44, 11.44], [12.61, 13.58, 8.6], [14.35, 3.02, 13.91], [8.85, 13.0, 6.81], [12.91, 8.66, 4.47], [1.88, 9.26, 10.66], [8.15, 4.54, 9.4]]}}, "density": {"method": "The volume that VASP's r²SCAN+rVV10 gave after the learned potential's quench.", "known_error": "It was about 4% under the measured density in 32 chalcogenide glasses and films.", "g_per_cm3": 5.63}, "thermal_conductivity": {"method": "Calculated by the harmonic theory of Allen and Feldman, in r²SCAN+rVV10 without spin, by our plane-wave PAW DFT code. That relaxed the cell's atoms again at its volume, to 0.003 eV/Å, and found its force constants by perturbation theory, at 300 eV and Γ. They were interpolated to 4×4×4 wavevectors. The long-ranged forces of the Born charges are left out in this cell, where the filled and empty levels at that k-point, which may be a defect's, lie within 0.5 eV, and the levels there are smeared by 0.05 eV. A mode's diffusivity sums its couplings to the others by the heat flux, and we gave that sum's delta function a Gaussian's standard deviation of 0.29 meV, which is four spacings of the lower half of the modes. The modes have Bose–Einstein statistics, and the structure is frozen at every temperature. Anharmonicity, the long free paths of sound waves, any electrons' heat and a film's interfaces are left out.", "known_error": "It usually reads low, and it failed its check on changes. For about 35 chalcogenide glasses and films at room temperature, it gave a median of about 0.75 of the measured value, and 0.6 to 1.15 for eight in ten. Most bulk selenides read about 0.7, as did Ge₂Sb₂Te₅, the best-measured film, while one laboratory's films and two Te-rich glasses mostly read high. It followed the changes among bulk Ge–Ga–Se glasses, but among like tellurides it did worse than assuming none. Other temperatures are unchecked, and many such glasses soften or crystallise below 600 K.", "at_300_k_w_per_m_k": 0.166, "along_x_y_and_z_at_300_k_w_per_m_k": [0.172, 0.164, 0.161], "by_temperature_w_per_m_k": {"100 K": 0.153, "150 K": 0.16, "200 K": 0.163, "250 K": 0.165, "300 K": 0.166, "400 K": 0.166, "500 K": 0.167, "600 K": 0.167}}, "notes_on_the_results": {"remarks": ["2 of the 6 melts showed Bragg peaks at first, and ended amorphous only when cooled again, faster."]}, "run_times": ["r²SCAN+rVV10 relaxation, perturbation theory and Allen–Feldman sums in our DFT code (100 atoms): 3,583 s on 16 vCPUs (AMD EPYC)."]}